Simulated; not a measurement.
{"formula": "La2Pt3AlSi4", "space_group": "P-4m2", "property": "plasma frequency and Fermi velocity", "method": {"name": "r²SCAN", "program": "The DFT code and BoltzTraP2 26.3.1", "known_error": "In our tests on 28 metals, its plasma frequencies missed the measured ones by 13% in the median and were mostly too high, most of all in the magnets Fe and FeSn, at 1.7 and 2.6 times the measured."}, "notes": ["BoltzTraP2 interpolated the bands from 276 irreducible k-points. The sums over the Fermi surface are at 300 K, without spin–orbit coupling. The plasma frequency is Drude's, unscreened. All electrons are taken to have one mean free path λ, which isn't calculated. Correlations that make electrons heavier are left out."], "structure": {"cell": {"a": 4.246, "c": 10.207}, "sites": [["La", "2g", 0, 0.5, 0.2562], ["Pt", "1a", 0, 0, 0], ["Pt", "2g", 0, 0.5, 0.6178], ["Al", "1b", 0.5, 0.5, 0], ["Si", "1c", 0.5, 0.5, 0.5], ["Si", "1d", 0, 0, 0.5], ["Si", "2g", 0, 0.5, 0.8589]], "relaxed_in": "r²SCAN", "starting_structure": "a calculated one from the Alexandria database"}, "values": {"plasma_frequency_eV": 4.48, "rms_fermi_velocity_1e5_m_per_s": 6.34, "resistivity_times_mean_free_path_1e-16_ohm_m2": 17.1, "lowest_plasma_frequency_eV": 2.34, "highest_plasma_frequency_eV": 5.24, "resistivity_times_mean_free_path_along_best_axis_1e-16_ohm_m2": 12.8, "resistivity_times_mean_free_path_along_worst_axis_1e-16_ohm_m2": 50.9}, "ground_state": {"method": "r²SCAN", "program": "dft", "energy_above_hull_meV_per_atom": 16, "magnetic_order": "none"}, "notes_on_the_results": {"notes": ["The plasma frequency is 5.24 eV in the ab plane and 2.34 along c, with a root mean square of 4.48. On their own k-mesh, these sums have 0.35 states per eV and atom at the Fermi level.", "The resistivity times λ is 12.8 × 10⁻¹⁶ Ω m² in the ab plane and 50.9 along c, with a harmonic mean of 17.1."]}, "run_times": {"this_property": ["r²SCAN single point with band energies (10 atoms, 256 k-points, bands at 50 k-points): 26 s on 4 vCPUs (AMD EPYC).", "r²SCAN single point with band energies, 4 runs (10 atoms, 256 k-points): from 13 s (bands at 126 k-points) to 34 s (bands at 320 k-points) on 16 vCPUs (AMD EPYC), summing to 88 s.", "BoltzTraP2, band interpolation and Boltzmann transport, 3 runs (10 atoms, 5 bands): from 4 s (276 irreducible k-points) to 6 s (126 irreducible k-points) on 4 vCPUs (AMD EPYC), summing to 16 s.", "Together these used 26 vCPU-minutes."]}}